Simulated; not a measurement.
{"formula": "Fe2BP3O12", "space_group": "P6_3/m", "property": "relaxed structure and formation energy", "method": {"name": "r²SCAN+U (U = 2.5 eV on Fe)", "program": "dft", "known_error": "On oxides and halides with a U in our tests, it missed measured formation enthalpies by 0.03 eV per atom and volumes by 1% on average. Its competing phases and elements may have used any of our builds. Put on one zero, their energies agreed within 0.13 meV per atom in nine of ten, but about one magnetic run in fifty ended in another state."}, "notes": ["A learned potential took the relaxation's first steps, and DFT finished it. No distortion of lower symmetry was looked for, except any that an order of spins or orbitals brings, so the crystal may be unstable against one.", "The hull is built from a list of measured and predicted phases of these elements, in the same method. Most of those were relaxed by a learned potential and then loosely by DFT, which in a few left the potential's cell as it was.", "The energies of the metals with a U, and of O₂, F₂ and Cl₂, each have a shift that is fitted to measured formation enthalpies.", "A label such as O1 counts that element's sites, in the structure's order.", "Our list of phases has no other structure of this formula, so none was compared.", "In our tests on oxides, the gap in r²SCAN with a U missed measured ones by 0.5 eV on average, and was about as often too wide as too narrow.", "r²SCAN+U can choose the wrong magnetic order, or give one to a crystal that really has none."], "structure": {"cell": {"a": 8.037, "c": 7.44}, "sites": [["Fe", "4f", "1/3", "2/3", 0.0485], ["B", "2a", 0, 0, 0.25], ["P", "6h", 0.3601, 0.0452, 0.25], ["O", "6h", 0.0577, 0.1903, 0.25], ["O", "6h", 0.1251, 0.5219, 0.25], ["O", "12i", 0.1629, 0.7298, 0.5798]], "relaxed_in": "r²SCAN+U (U = 2.5 eV on Fe)", "before_relaxation": {"source": "a measured one from the Crystallography Open Database", "space_group": "P6_3/m", "cell": {"a": 8.031, "c": 7.409}, "sites": [["Fe", "4f", "1/3", "2/3", 0.0481], ["B", "2a", 0, 0, 0.25], ["P", "6h", 0.3604, 0.045, 0.25], ["O", "6h", 0.0571, 0.1904, 0.25], ["O", "6h", 0.1263, 0.5214, 0.25], ["O", "12i", 0.1624, 0.7282, 0.5797]]}}, "values": {"formation_energy_eV_per_atom": -2.327, "energy_above_hull_meV_per_atom": 0, "band_gap_eV": 2.99, "gap_is_direct": false, "least_direct_gap_eV": 3.01, "density_g_per_cm3": 3.25, "volume_Å3_per_atom": 11.56, "magnetic_order": "antiferromagnetic", "kind_of_order_is_decided_in_this_method": true, "net_moment_μB_per_formula_unit": 0.0, "dimensions_of_bonding": 3, "is_polar": false, "nearest_neighbours_Å": {"B–O": 1.36, "P–O": 1.51, "Fe–O": 1.93}, "neighbours": {"Fe": "6 O (3 at 1.93 and 3 at 2.11 Å) [FeO₆ octahedron, angles 75 to 98°]", "B": "3 O at 1.36 Å", "P": "4 O (2 at 1.51, 1 at 1.54 and 1 at 1.59 Å)", "O1": "1 B at 1.36 Å and 1 P at 1.59 Å (B–O–P 136°)", "O2": "1 P at 1.54 Å and 2 Fe at 2.11 Å", "O3": "1 P at 1.51 Å and 1 Fe at 1.93 Å (P–O–Fe 142°)"}, "shortest_distances_of_other_pairs_Å": {"Fe–Fe": 3.0}, "lowest_mixture_of_other_formulas": [{"formula": "FePO4", "space_group": "P-1", "share_of_atoms": 0.667, "formation_energy_eV_per_atom": -2.197, "structure_is_from": "the Materials Project"}, {"formula": "BPO4", "space_group": "I-4", "share_of_atoms": 0.333, "formation_energy_eV_per_atom": -2.579, "structure_is_from": "the Materials Project"}], "energy_above_that_mixture_meV_per_atom": -3}, "measured": ["Measured at an unlisted temperature: a = 8.031 Å and c = 7.409 Å (Zhang et al., Journal of Solid State Chemistry, 2010; COD 1563586). The relaxed volume is 0.6% larger. In the measured cell, the relaxed fractional coordinates put every atom within 0.02 Å of its measured place.", "Measured: density 3.27 g/cm³ (hexagonal, calculated from X-ray cell).", "Measured: density 3.263 g/cm³ (hexagonal, single crystal, calculated from X-ray cell).", "Measured: volume 11.52 Å³/atom (293 K, diffraction)."], "notes_on_the_results": {"notes": ["Through its 6 O, Fe shares a face with 1 Fe, and corners with 6 P. Through its 3 O, B shares corners with 3 P. Through its 4 O, P shares corners with 4 Fe and 1 B.", "The formation energy is relative to Fe's fitted energy, α-rhombohedral B, black P (measured enthalpies usually start from red P or else from white P, which lies higher) and O₂'s fitted energy.", "The FePO₄ in the mixture lies 17 meV per atom below a measured form, which is in space group P3_121 (COD 1518115).", "The relaxed crystal is itself among the listed phases, one from the Materials Project, and the Materials Project or the COD lists a sample in its space group.", "Occupations of the d shells' natural orbitals, out of 1 for each spin, with U = 2.5 eV on Fe: Fe, majority 1.00, 0.99 × 4 and minority 0.22 × 2, 0.09 × 2, 0.08.", "The band gap is indirect, from L to Γ. The least direct gap lies at a point near k = (0.33, 0, 0.44). Here k is in the reciprocal axes of the conventional cell."]}, "run_times": {"relaxation_and_ground_state": ["The learned potential PET-OMat, first guess at the structure, which DFT may not use (36 atoms): 12 s on 4 vCPUs (AMD EPYC).", "r²SCAN+U single point, 5 runs (36 atoms, 3×3×3 k-mesh, spin-polarised): from 14 s to 30 s (light settings) on 4 vCPUs, summing to 1.8 min.", "r²SCAN+U single point, 12 runs (spin-polarised): from 8 s (36 atoms, 3×3×3 k-mesh, light settings) to 34 s (72 atoms, 32 k-points, light settings) on 16 vCPUs (AMD EPYC), summing to 3.6 min.", "r²SCAN+U relaxation (36 atoms, 3×3×3 k-mesh, spin-polarised, 7 steps): 15 s on 16 vCPUs (AMD EPYC).", "r²SCAN+U single point (36 atoms, 3×3×3 k-mesh, light settings): 16 s on 4 vCPUs (AMD EPYC).", "r²SCAN+U single point with band energies, 2 runs (36 atoms, 5×5×5 k-mesh, spin-polarised): 30 s (bands at 36 k-points) and 34 s (bands at 52 k-points) on 16 vCPUs (AMD EPYC).", "Together these used 88 vCPU-minutes."]}}